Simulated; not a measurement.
{"formula": "Sc4RhAgAu2", "space_group": "R-3m", "property": "optical response and colour of a metal", "method": {"name": "r²SCAN", "program": "dft", "known_error": "In our tests on 21 metals, its reflectance near 633 nm missed the measured one by 4 percentage points in the median, but by 19 to 28 in copper, TiN and AuAl₂, and in an earlier test by 38 in VN."}, "notes": ["The spectrum is that of independent particles, without local fields or spin–orbit coupling. The free electrons' damping isn't calculated, but taken as 0.1 eV. The transitions between bands are smeared by 0.1 eV, and their lifetimes, which would smooth peaks and dips, are left out.", "A reflectance is a flat surface's at normal incidence, and the colour is that of its mirror reflection in daylight. They and ε are means over polarisations. The film is free-standing and has that mean ε, and the sunlight is AM1.5G. The sphere is far smaller than the wavelength, and a value for a range is a mean over photon energy. The dip is the lowest clear local minimum from 390 to 750 nm, and its place is only rough.", "r²SCAN puts the filled d bands of Au too high, so any transitions from them begin too low, in a true metal by some tenths of an eV.", "The lowest plasmon is taken as the first energy at which ε₁ rises through zero with an ε₂ under 2, or under 5 if that zero is sharp. The strongest peak of energy loss can lie far higher. Over 8 eV ε₁ often grazes zero, so the plasmon can be many eV wide, and another zero could have counted. Its energy hasn't been tested against measurement."], "structure": {"cell": {"a": 4.739, "c": 23.184}, "sites": [["Sc", "6c", 0, 0, 0.1196], ["Sc", "6c", 0, 0, 0.3705], ["Rh", "3a", 0, 0, 0], ["Ag", "3b", 0, 0, 0.5], ["Au", "6c", 0, 0, 0.2462]], "relaxed_in": "r²SCAN", "starting_structure": "a calculated one from the Alexandria database"}, "values": {"unscreened_plasma_energy_of_free_electrons_eV": 5.05, "least_unscreened_plasma_energy_over_polarisations_eV": 4.72, "polarisation_of_plasmon_and_onset": "none, as they are those of the mean ε", "lowest_plasmon_eV": 12.05, "interband_onset_eV": null, "reflectance_percent": {"450 nm": 31, "550 nm": 34, "633 nm": 52, "650 nm": 54}, "permittivity_at_633_nm": {"ε1": -3.8, "ε2": 6.9}, "dip_in_reflectance": {"wavelength_nm": 500, "reflectance_percent": 29}, "interband_ε2": {"0.5 eV": 60, "0.75 eV": 26, "1 eV": 15, "1.25 eV": 10, "1.5 eV": 8.3, "2 eV": 6.4, "3 eV": 8.3, "5 eV": 8.3}, "plasmonic_quality_−ε1/ε2_at_633_nm": 0.55, "colour_CIELAB": {"L*": 67, "a*": 14, "b*": 8, "C*": 16}, "sunlight_absorbed_by_an_opaque_piece_percent": 40, "daylight_through_a_10_nm_film_percent": 54, "width_of_hyperbolic_range_eV": 0.0, "absorption_of_a_small_sphere_in_water_um2_per_um3": {"400 to 700 nm": 26, "700 to 1350 nm": 7.9}, "mean_interband_ε2_from_800_to_2500_nm": 20}, "ground_state": {"method": "r²SCAN", "program": "dft", "energy_above_hull_meV_per_atom": 32, "magnetic_order": "none"}, "notes_on_the_results": {"notes": ["The free electrons' plasma energy is 5.05 eV (5.2 across c and 4.7 along c). The mean ε₁ first rises through zero at 2.27 eV, but with an ε₂ of 5.9 that is too damped to count as a plasmon. The lowest zero that is sharp, or has little loss, is the plasmon at 12.05 eV.", "Up to 8 eV, the mean ε₂ of the transitions between bands has a local peak of 10 at 4.2 eV. It is already over 1 at 0.3 eV, the lowest energy that is looked at, so no onset is given. A clear window, in which it stays under 1 just above the plasmon, is looked for only where the plasmon lies under 5 eV.", "At 633 nm, depending on the polarisation, it reflects 53% across c and 50% along c, a contrast of 3 points.", "Between 0.5 and 5 eV, a small sphere of it in water absorbs with its most prominent peak at 2.12 eV, where its cross-section for each volume is 35 μm² per μm³ and ε is −1.9 + 5.5i. By 5 eV that cross-section has risen further, to 49. The sphere's plasmon needs ε₁ near −3.5 and a small ε₂.", "From 5.82 eV to 6.06 eV, ε₁ is negative for one polarisation and positive for another, and that is the widest of several such stretches. But to count as hyperbolic it has to be larger in size than ε₂ in both, and no such range is 0.05 eV wide. Within that stretch it comes nearest at 5.91 eV, where ε is −0.65 + 7.4i across c and 0.61 + 7.4i along c."]}, "run_times": {"this_property": ["r²SCAN single point with independent-particle optics (8 atoms, 500 k-points, 130 bands, k·p interpolation between the k-points): 75 s on 4 vCPUs (AMD EPYC)."]}}